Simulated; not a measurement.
{"formula": "SnS2", "space_group": "P-3m1", "property": "point defect", "of": {"defect": "F on S's site"}, "method": {"name": "DD-RSH-CAM supercell at one k-point, with the atoms relaxed from where r²SCAN+rVV10 left them after a search in PBEsol, and corrected for its size, with r²SCAN+rVV10's changes of energy in a larger supercell of 108 atoms", "program": "VASP 6.6.1, with our DFT code for the band gap and the permittivities, and pydefect 0.10.1 for the correction", "known_error": "Seventeen donors' levels were 0.19 eV from measured ones on average, but the six deeper than 0.1 eV were 0.4 off and the worst 1.7; those tests had no larger supercell and no relaxation in the hybrid."}, "notes": ["Charges from +1 to −1 were calculated, in a supercell of 54 atoms whose images lie 11.0 Å apart. There, at one mean-value k-point, away from Γ, VASP relaxed nine defect structures with PBEsol, and then, with r²SCAN+rVV10, the best at each charge that the defect held. A relaxation stops, often at its first step in the second functional, once it is predicted to gain under 4 meV more in the first or 8 meV in the second, and that gain is counted. One that runs out of steps may have up to 50 meV left. The size correction (after Kumagai and Oba) uses a static permittivity of 5.6 to 17.0 by axis.", "Only the nearest neighbours are listed, so longer bonds may be left out.", "The remaining notes are on the crystal's structure and ground state.", "The gap in r²SCAN+rVV10 is typically 20 to 30% too narrow, by our tests."], "caution": "Some of these results are doubtful; see the notes after them.", "values": {"host_band_gap_eV": 2.78, "stable_charges": [1, -1], "further_charges_may_be_stable": true, "transition_levels": [{"charges": "+1/-1", "above_valence_band_eV": 2.41, "below_conduction_band_eV": 0.38}]}, "structure": {"cell": {"a": 3.661, "c": 5.965}, "sites": [["Sn", "1a", 0, 0, 0], ["S", "2d", "1/3", "2/3", 0.2455]], "relaxed_in": "r²SCAN+rVV10", "starting_structure": "a calculated one from the Materials Project"}, "ground_state": {"method": "r²SCAN+rVV10", "program": "our DFT code", "energy_above_hull_meV_per_atom": 0, "magnetic_order": "none"}, "notes_on_the_results": {"notes": ["VASP then relaxed the perfect cell and four of the defect's structures in DD-RSH-CAM, on the same lattice but without dispersion forces. The perfect cell's atoms moved by up to 0.03 Å, which gained 0.16 eV, and the defect's structures were given the same moves beforehand. The valence-band top is the perfect cell's highest level, moved by r²SCAN's step from its k-point to the true top. The gap of 2.78 eV is DD-RSH-CAM's by our DFT code on r²SCAN's structure, plus the 0.09 eV by which relaxing widened it at the cell's k-point. These values leave out spin–orbit coupling, which hardly changes the ground state's gap. DD-RSH-CAM's share of exact exchange falls from 100% at short range to 15% at long range, which is the inverse of the crystal's electronic permittivity, and is half way between at 0.4 Å.", "With r²SCAN+rVV10, VASP also relaxed the states that are stable or nearly so in a larger supercell, of 108 atoms whose images lie 14.0 Å apart, and corrected them likewise. That changed their energies by −0.05 eV at +1, +0.15 eV at 0 and +0.03 eV at −1. DD-RSH-CAM wasn't run in that cell, and its energies at those charges are given the same changes. A still larger cell might move a level by up to as much again, either way.", "As the Fermi level rises through the gap, the defect's charge goes from +1 to −1. (+1/−1) lies 2.41 eV above the valence-band top and 0.38 eV below the conduction-band bottom. It takes more than one electron at once, but there the charge 0 lies 0.06 eV higher, so near that a negative U isn't shown.", "Counting from the valence-band top, the study from r²SCAN+rVV10's energies, in HSE06's gap of 2.3 eV, has (+1/0) at 1.99 eV; (0/−1) unsettled at 2.31 eV. That puts (+1/0) 0.33 eV below HSE06's conduction-band bottom. That study's energy at a charge of 0 isn't plain r²SCAN's, whose self-interaction tends to spread a carrier. The trapped electron's energy is taken from its orbital, as calculated in the same structure without that carrier. Not all of that study's levels are settled.", "At a charge of +1, it has 3 Sn at 2.33 to 2.43 Å, where S had 3 Sn at 2.56 Å, and lies 0.6 Å off the site. At a charge of −1, it has 3 Sn at 2.21 to 2.69 Å, where S had 3 Sn at 2.56 Å, and lies 0.8 Å off the site.", "The defect's own relaxation in DD-RSH-CAM gained 0.01 eV at +1, 0.05 eV at 0 and 0.04 eV at −1. With self-interaction taken out, the study in r²SCAN traps an electron 0.33 eV from the conduction-band bottom, at a charge of 0. Methods can differ by half an eV or more on such a carrier, even on one structure.", "The following capture's numbers are only for information, and aren't settled, since one of its two states isn't counted as stable. At a charge of −1 the defect can capture a hole from the valence-band top, which frees 2.35 eV. The atoms then move, by 4.9 amu^½ Å in mass-weighted distance, and give 0.59 eV to phonons, so the emission peaks at 1.76 eV. Of that relaxation, 0.15 eV is the correction for the cell's size, mostly for the ions' polarisation beyond it. The motion and its forces are only those within the cell. By the forces that set off that motion, the phonons' mean energy is 27 meV, and so the Huang–Rhys factor is 22. That makes the band 0.30 eV wide at half its height in the cold, and 0.43 eV at 300 K. The two states' parabolas cross 1.3 eV up, which is the classical barrier to capture without light. Any error in DD-RSH-CAM's gap passes into these energies. This capture is at the level (0/−1), 2.35 eV above the valence-band top and 0.43 eV below the conduction-band bottom. That isn't among the levels above, since the state at a charge of 0 misses being stable by 0.06 eV where it comes nearest. In that state, with one unpaired electron and 38% of the atoms' spin on one Sn, it has 3 Sn at 2.22 to 2.70 Å, where S had 3 Sn at 2.56 Å, and lies 0.7 Å off the site."]}, "run_times": {"this_property": ["Our DFT code, r²SCAN DFPT permittivity and Born charges with their ground state (3 atoms, 243 k-points, 243-point k-mesh for the density and further k-points of its own for the field's response): 19 s on 4 vCPUs (Intel Xeon).", "Our DFT code, RPA@r²SCAN dielectric matrix at one q-point with its ground state (3 atoms, 9 k-points, 621 empty bands, 150 eV screening cutoff): 5 s on 4 vCPUs (AMD EPYC).", "Our DFT code, DD-RSH-CAM single point (3 atoms, 196 k-points): 10 s on 16 vCPUs (AMD EPYC).", "Our DFT code, DD-RSH-CAM's screened stand-in single point with band energies (3 atoms, 196 k-points, bands at 6 k-points): 34 s on 16 vCPUs (AMD EPYC).", "Our DFT code, r²SCAN single point, 2 runs (3 atoms): 4 s (196 k-points) and 5 s (700 k-points) on 4 vCPUs (AMD EPYC).", "Our DFT code, r²SCAN single point with band energies, 4 runs (3 atoms): from 3 s (196 k-points, bands at 32 k-points) to 4 s (288 k-points, bands at 4 k-points) on 4 vCPUs (AMD EPYC), summing to 15 s.", "Our DFT code, HSE06 single point with band energies (3 atoms, 196 k-points, bands at 6 k-points): 25 s on 16 vCPUs (AMD EPYC).", "Our DFT code, r²SCAN DFPT Γ-point phonons, permittivity and Born charges with their ground state (3 atoms, 243 k-points, 243-point k-mesh for the density and further k-points of its own for the field's response): 14 s on 4 vCPUs (AMD EPYC).", "pydefect, finite-size charge corrections, 18 runs: 2 to 4 s each on 4 vCPUs, summing to 48 s.", "Its runs, timed or not, include those on the perfect crystal, and the semilocal search for the defect's structures."]}}